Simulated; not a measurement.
{"formula": "VRh3Pt12", "space_group": "P4/mmm", "property": "relaxed structure and formation energy", "method": {"name": "r²SCAN", "program": "dft", "known_error": "On magnetic metals in our tests, it missed measured formation enthalpies by 0.08 eV per atom and volumes by 2% on average. Its competing phases and elements may have used any of our builds. Put on one zero, their energies agreed within 0.13 meV per atom in nine of ten, but about one magnetic run in fifty ended in another state."}, "notes": ["A learned potential took the relaxation's first steps, and DFT finished it. No distortion of lower symmetry was looked for, except any that an order of spins or orbitals brings, so the crystal may be unstable against one.", "The values with spin–orbit coupling rest on a further run, with no atom moved and the spins started along c. All the others leave it out.", "The hull is built from a list of measured and predicted phases of these elements, in the same method. Most of those were relaxed by a learned potential and then loosely by DFT, which in a few left the potential's cell as it was.", "In our tests the cohesive energies of 22 transition metals missed by 0.4 eV per atom on average, and a compound carries its elements' errors in proportion.", "The states at the Fermi level are averaged over about 0.1 eV.", "A label such as Rh1 counts that element's sites, in the structure's order.", "The formation energy is relative to bcc V, fcc Rh and fcc Pt.", "Our list of phases has no other structure of this formula, so none was compared.", "r²SCAN can give a metal moments that are too large, or that the real one lacks, and can choose the wrong order."], "values": {"formation_energy_eV_per_atom": -0.147, "energy_above_hull_meV_per_atom": 32, "cohesive_energy_eV_per_atom": 5.72, "band_gap_eV": 0.0, "states_at_fermi_level_per_eV_per_atom": 1.36, "unenhanced_sommerfeld_coefficient_mJ_per_K2_per_mol_of_atoms": 3.21, "density_g_per_cm3": 18.83, "volume_Å3_per_atom": 14.89, "magnetic_order": "ferrimagnetic", "kind_of_order_is_decided_in_this_method": true, "net_moment_μB_per_formula_unit": 3.57, "formation_energy_with_spin_orbit_eV_per_atom": -0.146, "band_gap_with_spin_orbit_eV": 0.0, "states_at_fermi_level_with_spin_orbit_per_eV_per_atom": 1.38, "dimensions_of_bonding": 3, "is_polar": false, "nearest_neighbours_Å": {"Pt–Pt": 2.73, "V–Pt": 2.73, "Rh–Pt": 2.74}, "neighbours": {"V": "12 Pt (8 at 2.73 and 4 at 2.76 Å) [cuboctahedron]", "Rh1 and Rh2": "12 Pt at 2.74 to 2.82 Å [cuboctahedron]", "Pt1": "8 Pt at 2.73 Å and 4 V at 2.76 Å [cuboctahedron]", "Pt2, Pt3 and Pt5": "4 Rh at 2.74 to 2.76 Å and 8 Pt at 2.76 to 2.78 Å [cuboctahedron]", "Pt4": "2 V at 2.73 Å, 8 Pt (2 at 2.73, 4 at 2.76 and 2 at 2.77 Å) and 2 Rh at 2.82 Å [cuboctahedron]"}, "shortest_distances_of_other_pairs_Å": {"Rh–Rh": 3.88, "V–V": 3.9, "V–Rh": 3.94}, "lowest_mixture_of_other_formulas": [{"formula": "VPt8", "space_group": "I4/mmm", "share_of_atoms": 0.469, "formation_energy_eV_per_atom": -0.294, "structure_is_from": "the Materials Project"}, {"formula": "RhPt2", "space_group": "Immm", "share_of_atoms": 0.438, "formation_energy_eV_per_atom": -0.028, "structure_is_from": "Alexandria"}, {"formula": "VRh4Pt4", "space_group": "I4/mmm", "share_of_atoms": 0.094, "formation_energy_eV_per_atom": -0.308, "structure_is_from": "our own calculations"}], "energy_above_that_mixture_meV_per_atom": 32}, "structure": {"cell": {"a": 3.901, "c": 15.653}, "sites": [["V", "1a", 0, 0, 0], ["Rh", "1b", 0, 0, 0.5], ["Rh", "2g", 0, 0, 0.2519], ["Pt", "1c", 0.5, 0.5, 0], ["Pt", "1d", 0.5, 0.5, 0.5], ["Pt", "2h", 0.5, 0.5, 0.248], ["Pt", "4i", 0, 0.5, 0.1219], ["Pt", "4i", 0, 0.5, 0.3749]], "relaxed_in": "r²SCAN", "before_relaxation": {"source": "a calculated one from the Alexandria database", "space_group": "P4/mmm", "cell": {"a": 3.928, "c": 15.775}, "sites": [["V", "1a", 0, 0, 0], ["Rh", "1b", 0, 0, 0.5], ["Rh", "2g", 0, 0, 0.2514], ["Pt", "1c", 0.5, 0.5, 0], ["Pt", "1d", 0.5, 0.5, 0.5], ["Pt", "2h", 0.5, 0.5, 0.2471], ["Pt", "4i", 0, 0.5, 0.1203], ["Pt", "4i", 0, 0.5, 0.3747]]}}, "run_times": {"relaxation_and_ground_state": ["The learned potential PET-OMat, first guess at the structure, which DFT may not use (16 atoms): 13 s on 4 vCPUs (AMD EPYC).", "r²SCAN single point, 8 runs (16 atoms): from 19 s (32 k-points, spin-polarised) to 2.2 min (196 k-points, spin-polarised, light settings) on 4 vCPUs (Intel Xeon), summing to 8.7 min.", "r²SCAN single point, 8 runs (spin-polarised): from 14 s (16 atoms, 256 k-points, light settings) to 2.7 min (32 atoms, 432 k-points) on 16 vCPUs, summing to 7.2 min.", "r²SCAN relaxation (16 atoms, 196 k-points, spin-polarised, 5 steps): 5.9 min on 16 vCPUs (Intel Xeon).", "r²SCAN single point, with its SCF unconverged (16 atoms, 196 k-points, spin-polarised, light settings): 9.5 min on 4 vCPUs (Intel Xeon).", "r²SCAN single point, 2 runs (spin-polarised, light settings): 1.8 min (16 atoms, 196 k-points) and 4.0 min (32 atoms, 128 k-points) on 16 vCPUs.", "r²SCAN single point with band energies (16 atoms, 864 k-points, bands at 111 k-points, spin-polarised): 47 s on 16 vCPUs (AMD EPYC).", "r²SCAN single point with density of states (16 atoms, 98 k-points, 784-point k-mesh for the density of states, spin-polarised): 36 s on 16 vCPUs (Intel Xeon).", "r²SCAN+SOC single point with density of states (16 atoms, 98 k-points, 784-point k-mesh for the density of states): 2.2 min on 16 vCPUs (Intel Xeon).", "Together these used 7.2 vCPU-hours."]}}